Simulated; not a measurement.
{"formula": "Sc2AlMoO6", "space_group": "R3", "property": "band gap", "method": {"name": "HSE06, without phonons or spin–orbit coupling", "program": "our DFT code", "known_error": "In our one test on a magnet of a 4d or 5d metal HSE06's gap was about 2 eV wider than the measured one, and in 44 magnetic insulators of 3d metals it missed by 0.7 eV on average."}, "notes": ["Whether the gap is direct is judged in the zone of the magnetic cell, which is twice as large as the crystal's primitive cell and folds its bands.", "Excitations within a partly filled d shell can absorb light far below this gap.", "An atomic sphere holds only a third to three quarters of a 4d or 5d ion's spin.", "The remaining notes are on the crystal's structure and ground state.", "In r²SCAN+U, our DFT code puts Mo₂O₃, of which our lists have no measured sample, 0.2 eV per Mo below a mixture of Mo and MoO₂, with the metal at its fitted energy. VASP, whose U acts on other orbitals, puts it 0.1 eV above. So the energy of a reaction in which trivalent Mo changes its valence is unsure by a few tenths of an eV per Mo, which can bear on the energy above the hull.", "The gap in r²SCAN+U may be too narrow, but a U on Mo or W can also open a gap in a crystal that is really a metal.", "r²SCAN+U can choose the wrong magnetic order, or give one to a crystal that really has none."], "caution": "Some of these results are doubtful; see the notes after them.", "values": {"band_gap_eV": 3.13, "gap_type": "indirect", "least_direct_gap_eV": 3.3, "sizes_of_the_largest_moments_within_atomic_spheres_μB": {"Mo": 1.65}}, "structure": {"cell": {"a": 5.21, "c": 13.876}, "sites": [["Sc", "3a", 0, 0, 0], ["Sc", "3a", 0, 0, 0.5], ["Al", "3a", 0, 0, 0.2084], ["Mo", "3a", 0, 0, 0.7087], ["O", "9b", 0.0342, 0.3341, 0.2748], ["O", "9b", 0.0517, 0.6756, 0.782]], "relaxed_in": "r²SCAN+U (U = 2.7 eV on Mo)", "starting_structure": "a calculated one from the Alexandria database"}, "ground_state": {"method": "r²SCAN+U", "program": "our DFT code", "energy_above_hull_meV_per_atom": 58, "band_gap_eV": 3.16, "magnetic_order": "antiferromagnetic"}, "notes_on_the_results": {"notes": ["HSE06 can hold up moments and open a false gap in a compound of a 4d or 5d metal that is really a metal, as many ruthenates and molybdates are."]}, "run_times": {"this_property": ["Our DFT code, HSE06 single point with band energies (20 atoms, 24 k-points, bands at 6 k-points, spin-polarised): 61 s on 16 vCPUs (AMD EPYC).", "Our DFT code, PBEsol+U single point (20 atoms, 12 k-points, spin-polarised): 10 s on 4 vCPUs (AMD EPYC).", "Our DFT code, HSE06 single point (20 atoms, 24 k-points, spin-polarised): 2.1 min on 16 vCPUs (AMD EPYC).", "Together these used 50 vCPU-minutes."]}}